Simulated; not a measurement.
{"formula": "KV6O11", "space_group": "P2_1", "property": "magnetic ground state among collinear orders", "method": {"name": "r²SCAN+U (U = 1 eV on V)", "program": "dft", "known_error": "On oxides and halides with a U in our tests, it told rightly whether a magnet has a net moment or is an antiferromagnet in 158 of 184, missed measured ordered moments by 0.3 μB on average, and gave an order to 10 of 11 that really have none. Its competing phases and elements may have used any of our builds. Put on one zero, their energies agreed within 0.13 meV per atom in nine of ten, but about one magnetic run in fifty ended in another state."}, "notes": ["The moments are spins alone, and a site's is that within a sphere whose radius is about 0.4 of its atom's shortest bond.", "A label such as V6 counts that element's sites, in the structure's order.", "In our tests on oxides, the gap in r²SCAN with a U missed measured ones by 0.5 eV on average, and was about as often too wide as too narrow.", "With a U, an order of the d orbitals can distort a crystal far more than it really does."], "caution": "Some of these results are doubtful; see the notes after them.", "values": {"magnetic_order": "ferromagnetic", "kind_of_order_is_decided_in_this_method": true, "net_moment_μB_per_formula_unit": 9.0, "magnetisation_T": 0.55, "site_moments_μB": {"V6": 1.43, "V5": 1.46, "V3": 0.86, "V1": 1.31, "V4": 1.08, "V2": 0.94, "O10": -0.07, "O8": -0.04, "O2": -0.06, "O7": -0.05, "O1": -0.04, "O9": -0.08}, "list_of_orders": [{"order": "parallel spins", "energy_meV_per_magnetic_atom": 0}, {"order": "spins opposed in none of the V5–V6 pairs at 2.74 Å, none of the V1–V4 pairs at 2.77 Å, all of the V1–V2 pairs at 2.89 Å, all at 2.92 Å, all of the V2–V6 pairs at 3.44 Å, none of the V4–V5 pairs at 3.50 Å, none of the V3–V5 pairs at 3.59 Å and none of the V3–V6 pairs at 3.60 Å", "energy_meV_per_magnetic_atom": 9.1}, {"order": "spins opposed in all of the V5–V6 pairs at 2.74 Å, none of the V1–V4 pairs at 2.77 Å, none of the V1–V2 pairs at 2.89 Å, none at 2.92 Å, none of the V2–V6 pairs at 3.44 Å, none of the V4–V5 pairs at 3.50 Å, all of the V3–V5 pairs at 3.59 Å and none of the V3–V6 pairs at 3.60 Å", "energy_meV_per_magnetic_atom": 9.3}, {"order": "spins opposed in none of the V5–V6 pairs at 2.74 Å, none of the V1–V4 pairs at 2.77 Å, none of the V1–V2 pairs at 2.89 Å, all at 2.92 Å, none of the V2–V6 pairs at 3.44 Å, none of the V4–V5 pairs at 3.50 Å, none of the V3–V5 pairs at 3.59 Å and none of the V3–V6 pairs at 3.60 Å", "energy_meV_per_magnetic_atom": 13.9}]}, "structure": {"cell": {"a": 5.724, "b": 13.165, "c": 5.804, "beta": 119.03}, "sites": [["K", "2a", 0.1682, 0, 0.3344], ["V", "2a", 0.0032, 0.2503, 0.4933], ["V", "2a", 0.0072, 0.7522, 0.0138], ["V", "2a", 0.167, 0.5018, 0.3343], ["V", "2a", 0.486, 0.2505, 0.4914], ["V", "2a", 0.4979, 0.6056, 0.9962], ["V", "2a", 0.4981, 0.8977, 0.9988], ["O", "2a", 0.1509, 0.673, 0.8322], ["O", "2a", 0.1619, 0.3259, 0.8343], ["O", "2a", 0.1623, 0.3399, 0.3161], ["O", "2a", 0.1697, 0.6632, 0.3304], ["O", "2a", 0.1997, 0.0003, 0.8559], ["O", "2a", 0.3225, 0.1733, 0.169], ["O", "2a", 0.325, 0.8262, 0.6435], ["O", "2a", 0.3323, 0.8258, 0.1691], ["O", "2a", 0.3338, 0.172, 0.6564], ["O", "2a", 0.3377, 0.4991, 0.6749], ["O", "2a", 0.3439, 0.5001, 0.1431]], "relaxed_in": "r²SCAN+U (U = 1 eV on V)", "starting_structure": "a calculated one from the Materials Project"}, "ground_state": {"method": "r²SCAN+U", "program": "dft", "energy_above_hull_meV_per_atom": 10}, "notes_on_the_results": {"notes": ["By their coarse meshes of k-points, the list's energies can be several meV off.", "The crystal's structure is within 0.1 Å of space group Cmc2_1.", "The crystal's relaxation began in space group P6_3mc with 36 atoms in the primitive cell, and didn't keep that symmetry.", "The pairs that O bridges at over 140° are V–O–V at 3.65 Å (142°).", "This is the lowest state found from 50 collinear starts. The list's distances and energies, per V, are from rougher runs with fewer k-points, on the structure relaxed from parallel spins. With the two compared states relaxed and with the full k-points, the best other state (spins opposed in none of the V5–V6 pairs at 2.74 Å, all of V1–V4 at 2.77 Å, none of V1–V2 at 2.89 Å, none at 2.92 Å, none of V2–V6 at 3.44 Å, all of V4–V5 at 3.50 Å, none of V3–V5 at 3.59 Å and none of V3–V6 at 3.60 Å) lies 6.4 meV per V higher. The list leaves out further states, from +11.0 up.", "The best other state, which lay at +23 meV per V in the rougher runs, has relaxed into a structure that differs from the ground state's by a strain of up to 0.7% and shifts of up to 0.13 Å. A start with parallel spins that is relaxed from there reaches no clearly lower form.", "The electrons with a U may settle in several states, and this is the lowest that a search found in this cell. The orbitals with a U have less symmetry than the starting structure, and the atoms were free to follow. A run that starts from free atoms' orbitals, with high parallel spins, ends instead in a metal. That lies 11 meV per atom above the lowest state that a search of the orbitals finds, with both on a starting guess that a learned potential had relaxed and DFT hadn't."]}}